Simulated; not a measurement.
{"series": "B on P's site in AlP, at each charge, as a scatterer of heat", "what_changes": "the charge", "about": "These values are gathered from the members' own records, and the series may have further members that aren't given here. A pair of members is compared in the methods that have both. The methods disagree on it if two put it in opposite orders, each by more than any stated margin, and it's otherwise too close to tell if one is within that margin. Signs are counted likewise. A percentage is null where the mean size is within the margin. Agreement between methods doesn't show that they're right.", "quantities": [{"quantity": "the thermal resistivity that 1e20 defects per cm³ add at 300 K, in m K/kW", "methods_and_checks": ["Each value is from VASP's force constants in that method, our T-matrix for one defect, and phono3py's Boltzmann equation, with our own sum over the three lowest branches. HSE06 and PBEsol take part of their force constants from r²SCAN, so the three aren't independent. Scattering by free carriers is left out, and for dopants that give them the measured added resistivity is typically four times r²SCAN's. For other impurities r²SCAN's is typically off by a factor of 1.6, either way. Both missed our pass mark of 1.5. Defects nearly always lower the conductivity, so the tally of signs says little here."], "members": [{"member": "a charge of 0", "note": "It's rough in every method, for a reason that its own record gives.", "r²SCAN": 11.6, "HSE06": 16.2, "PBEsol": 15.7}, {"member": "a charge of −2", "r²SCAN": 2.67, "HSE06": 2.71, "PBEsol": 2.68}], "agreement": {"all methods": {"on_each_member's_sign": {"agree": 2, "disagree": 0}, "on_each_pair's_order": {"agree": 1, "disagree": 0}}, "HSE06 against r²SCAN": {"on_each_member's_sign": {"agree": 2, "disagree": 0}, "on_each_pair's_order": {"agree": 1, "disagree": 0}, "mean_difference": 2.32, "mean_absolute_difference_as_percent_of_the_mean_size": 32.5, "mean_absolute_difference_in_changes_between_members_as_percent_of_their_mean_size": 51.1}, "PBEsol against r²SCAN": {"on_each_member's_sign": {"agree": 2, "disagree": 0}, "on_each_pair's_order": {"agree": 1, "disagree": 0}, "mean_difference": 2.05, "mean_absolute_difference_as_percent_of_the_mean_size": 28.8, "mean_absolute_difference_in_changes_between_members_as_percent_of_their_mean_size": 45.8}}}, {"quantity": "the fall in the conductivity, as a mean over directions, at 300 K with 1e20 defects per cm³, in per cent", "methods_and_checks": ["Each value is from VASP's force constants in that method, our T-matrix for one defect, and phono3py's Boltzmann equation, with our own sum over the three lowest branches. HSE06 and PBEsol take part of their force constants from r²SCAN, so the three aren't independent. Scattering by free carriers is left out, and for dopants that give them the measured added resistivity is typically four times r²SCAN's. For other impurities r²SCAN's is typically off by a factor of 1.6, either way. Both missed our pass mark of 1.5. Defects nearly always lower the conductivity, so the tally of signs says little here."], "members": [{"member": "a charge of 0", "note": "It's rough in every method, for a reason that its own record gives.", "r²SCAN": 55.4, "HSE06": 63.4, "PBEsol": 57.0}, {"member": "a charge of −2", "r²SCAN": 22.3, "HSE06": 22.4, "PBEsol": 18.4}], "agreement": {"margin": 1.0, "all methods": {"on_each_member's_sign": {"agree": 2, "disagree": 0}, "on_each_pair's_order": {"agree": 1, "disagree": 0}}, "HSE06 against r²SCAN": {"on_each_member's_sign": {"agree": 2, "disagree": 0}, "on_each_pair's_order": {"agree": 1, "disagree": 0}, "mean_difference": 4.05, "mean_absolute_difference_as_percent_of_the_mean_size": 10.4, "mean_absolute_difference_in_changes_between_members_as_percent_of_their_mean_size": 23.9}, "PBEsol against r²SCAN": {"on_each_member's_sign": {"agree": 2, "disagree": 0}, "on_each_pair's_order": {"agree": 1, "disagree": 0}, "mean_difference": -1.15, "mean_absolute_difference_as_percent_of_the_mean_size": 7.1, "mean_absolute_difference_in_changes_between_members_as_percent_of_their_mean_size": 16.6}}}, {"quantity": "the guest's mean stiffness against being moved alone, as a change in per cent from that of the atom that it replaces", "methods_and_checks": ["Each value is from VASP's force constants in that method, our T-matrix for one defect, and phono3py's Boltzmann equation, with our own sum over the three lowest branches. HSE06 and PBEsol take part of their force constants from r²SCAN, so the three aren't independent. Scattering by free carriers is left out, and for dopants that give them the measured added resistivity is typically four times r²SCAN's. For other impurities r²SCAN's is typically off by a factor of 1.6, either way. Both missed our pass mark of 1.5."], "members": [{"member": "a charge of 0", "note": "It's rough in every method, for a reason that its own record gives.", "r²SCAN": -45.0, "HSE06": -50.0, "PBEsol": -22.0}, {"member": "a charge of −2", "r²SCAN": 24.0, "HSE06": 24.0, "PBEsol": 27.0}], "agreement": {"margin": 2.0, "all methods": {"on_each_member's_sign": {"agree": 2, "disagree": 0}, "on_each_pair's_order": {"agree": 1, "disagree": 0}}, "HSE06 against r²SCAN": {"on_each_member's_sign": {"agree": 2, "disagree": 0}, "on_each_pair's_order": {"agree": 1, "disagree": 0}, "mean_difference": -2.5, "mean_absolute_difference_as_percent_of_the_mean_size": 7.2, "mean_absolute_difference_in_changes_between_members_as_percent_of_their_mean_size": 7.2}, "PBEsol against r²SCAN": {"on_each_member's_sign": {"agree": 2, "disagree": 0}, "on_each_pair's_order": {"agree": 1, "disagree": 0}, "mean_difference": 13.0, "mean_absolute_difference_as_percent_of_the_mean_size": 37.7, "mean_absolute_difference_in_changes_between_members_as_percent_of_their_mean_size": 29.0}}}]}